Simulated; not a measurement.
{"formula": "Mg9In2Ga", "space_group": "P4/mmm", "property": "orbital make-up of the electronic states", "method": {"name": "r²SCAN, with Löwdin's projections of the states", "program": "our DFT code", "known_error": "In our tests on 61 crystals, our DFT code and VASP agreed within 0.05 eV on a centre and 1 point on a share nine times in ten, but another choice of orbitals often changes a share by 10 to 60% of itself, and typically moves a centre by 0.1 eV, or by 0.3 for an early metal's d and 0.7 for a metal's p."}, "notes": ["Our DFT code projects the states on free atoms' orbitals, made orthogonal by Löwdin's method, and our own script averages over energy, so counts and shares are approximate.", "A shell's centre is the mean energy of the middle 80% of its filled states, over all its element's atoms, and its marks are the means around their 10% and 90% points. Its count includes its share of the bonds, so a formally empty shell has one too.", "Energies are from the Fermi level, and states are counted down to −17 eV. A shell may have gaps between its marks, so its centre is a mean and needn't be a level. Weight in a distant band can pull a mark far out, and the centre too.", "Densities of states are of both spins, and are converged to about 5%, except beside narrow peaks and in dips. Those at the Fermi level are averaged over about 0.1 eV, so beside a steep edge they take in its tail.", "These states are calculated without spin–orbit coupling, which would split In 5p."], "caution": "Some of these results are doubtful; see the notes after them.", "structure": {"cell": {"a": 4.415, "c": 13.232}, "sites": [["Mg", "1a", 0, 0, 0], ["Mg", "2e", 0, 0.5, 0.5], ["Mg", "2g", 0, 0, 0.3296], ["Mg", "4i", 0, 0.5, 0.1588], ["In", "2h", 0.5, 0.5, 0.33], ["Ga", "1c", 0.5, 0.5, 0]], "relaxed_in": "r²SCAN", "starting_structure": "a calculated one from the Alexandria database"}, "values": {"filled_shells": {"In 5s": {"electrons_per_atom": 1.7, "centre_eV": -5.6, "lower_mark_eV": -7.7, "upper_mark_eV": -1.9}, "In 5p": {"electrons_per_atom": 3.5, "centre_eV": -2.5, "lower_mark_eV": -5.3, "upper_mark_eV": -0.5}, "Ga 4s": {"electrons_per_atom": 1.7, "centre_eV": -6.08, "lower_mark_eV": -8.0, "upper_mark_eV": -2.3}, "Ga 4p": {"electrons_per_atom": 3.6, "centre_eV": -2.43, "lower_mark_eV": -5.1, "upper_mark_eV": -0.5}}, "states_at_the_fermi_level_per_eV_per_atom": 0.4, "mean_states_per_eV_per_atom_in_ranges_from_the_fermi_level": {"−1.5 to 0 eV": 0.37, "−0.3 to 0 eV": 0.36, "0 to 0.3 eV": 0.39, "0 to 1.5 eV": 0.36}, "shares_at_the_fermi_level_percent": {"In 5p": 29, "Ga 4p": 15, "In 5s": 3, "Ga 4s": 1, "the rest": 52}, "states_at_the_fermi_level_per_eV_per_atom_of_its_element": {"In 5s": 0.066, "In 5p": 0.7, "Ga 4s": 0.055, "Ga 4p": 0.72}}, "ground_state": {"method": "r²SCAN", "program": "our DFT code", "energy_above_hull_meV_per_atom": 17, "magnetic_order": "none"}, "notes_on_the_results": {"notes": ["Within 1.5 eV of the Fermi level the density of states, per eV and atom and averaged over about 0.1 eV, is highest (0.42) at +0.25 eV. Within 1.5 eV of the Fermi level it is lowest (0.27) at +1.30 eV.", "The rest of the states lies in shells that aren't named, such as most elements' outer s, or in no orbital, as between the atoms. At the Fermi level it is so large that the named shells are a poor description. Most metals' empty p shells aren't projected on, so their neighbours' counts and shares take in part of that weight."]}, "run_times": {"this_property": ["Our DFT code, r²SCAN single point with density of states (12 atoms, 192 k-points, 1,125-point k-mesh for the density of states): 13 s on 16 vCPUs (AMD EPYC)."]}}